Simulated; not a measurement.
{"formula": "CuAu5", "space_group": "C2/m", "property": "relaxed structure and formation energy", "method": {"name": "r²SCAN", "program": "dft", "known_error": "On alloys and other crystals with few anions or none in our tests, it missed measured formation enthalpies by 0.05 eV per atom and volumes by 1.5% on average. Its competing phases and elements may have used any of our builds. Put on one zero, their energies agreed within 0.13 meV per atom in nine of ten, but about one magnetic run in fifty ended in another state."}, "notes": ["DFT took every step of the relaxation. No distortion of lower symmetry was looked for, except any that an order of spins or orbitals brings, so the crystal may be unstable against one.", "The values with spin–orbit coupling rest on a further run, with no atom moved. All the others leave it out.", "The hull is built from a list of measured and predicted phases of these elements, in the same method. Most of those were relaxed by a learned potential and then loosely by DFT, which in a few left the potential's cell as it was.", "In our tests the cohesive energies of 22 transition metals missed by 0.4 eV per atom on average, and a compound carries its elements' errors in proportion.", "The states at the Fermi level are averaged over about 0.1 eV.", "A label such as Au1 counts that element's sites, in the structure's order.", "The formation energy is relative to fcc Cu and fcc Au."], "caution": "Some of these results are doubtful; see the notes after them.", "structure": {"cell": {"a": 12.22, "b": 2.899, "c": 5.807, "beta": 103.59}, "sites": [["Cu", "2a", 0, 0, 0], ["Au", "2c", 0, 0, 0.5], ["Au", "4i", 0.3371, 0, 0.6769], ["Au", "4i", 0.3404, 0, 0.1595]], "relaxed_in": "r²SCAN", "before_relaxation": {"source": "a calculated one from the Alexandria database", "space_group": "Cm", "cell": {"a": 10.929, "b": 2.903, "c": 6.858, "beta": 107.39}, "sites": [["Cu", "2a", 0, 0, 0], ["Au", "2a", 0.0349, 0, 0.5807], ["Au", "2a", 0.3356, 0, 0.6889], ["Au", "2a", 0.3803, 0, 0.2312], ["Au", "2a", 0.6638, 0, 0.3254], ["Au", "2a", 0.6941, 0, 0.9208]]}}, "values": {"formation_energy_eV_per_atom": -0.004, "energy_above_hull_meV_per_atom": 19, "cohesive_energy_eV_per_atom": 3.51, "band_gap_eV": 0.0, "states_at_fermi_level_per_eV_per_atom": 0.27, "unenhanced_sommerfeld_coefficient_mJ_per_K2_per_mol_of_atoms": 0.63, "density_g_per_cm3": 17.41, "volume_Å3_per_atom": 16.66, "magnetic_order": "none", "formation_energy_with_spin_orbit_eV_per_atom": -0.008, "band_gap_with_spin_orbit_eV": 0.0, "states_at_fermi_level_with_spin_orbit_per_eV_per_atom": 0.28, "dimensions_of_bonding": 3, "is_polar": false, "nearest_neighbours_Å": {"Cu–Au": 2.76, "Au–Au": 2.79}, "neighbours": {"Cu": "10 Au (4 at 2.76, 4 at 2.80 and 2 at 2.90 Å) and 2 Cu at 2.90 Å [cuboctahedron]", "Au1": "10 Au (4 at 2.83, 4 at 2.84 and 2 at 2.90 Å) and 2 Cu at 2.90 Å [cuboctahedron]", "Au2": "10 Au at 2.79 to 3.01 Å and 2 Cu at 2.80 Å [cuboctahedron]", "Au3": "2 Cu at 2.76 Å and 10 Au at 2.79 to 3.01 Å [cuboctahedron]"}, "lowest_mixture_of_other_formulas": [{"formula": "CuAu2", "space_group": "I4/mmm", "share_of_atoms": 0.5, "formation_energy_eV_per_atom": -0.046, "structure_is_from": "Alexandria"}, {"formula": "Au", "share_of_atoms": 0.5}], "energy_above_that_mixture_meV_per_atom": 19}, "notes_on_the_results": {"notes": ["The crystal's relaxation began in space group Cm with 6 atoms in the primitive cell, and ended within 0.03 Å of the higher symmetry of space group C2/m.", "Started from a learned potential's guess instead, DFT relaxes the crystal into another form, which isn't clearly lower.", "Another structure of this formula, one from Alexandria in space group P4/mmm, lies 18 meV per atom below the crystal. That structure has a formation energy of −0.022 eV per atom and 16.5 Å³ per atom, and is listed with 6 atoms in its primitive cell. On its own mesh of k-points, that structure's gap is zero in r²SCAN.", "No lower state came from starting with parallel spins."]}, "run_times": {"relaxation_and_ground_state": ["The learned potential PET-MAD, first guess at the structure, which DFT may not use (6 atoms): 14 s on 4 vCPUs (AMD EPYC).", "r²SCAN single point, 9 runs (6 atoms): from 13 s (400 k-points, light settings) to 40 s (400 k-points, spin-polarised, light settings) on 4 vCPUs (Intel Xeon), summing to 3.8 min.", "r²SCAN relaxation, 5 runs (6 atoms): from 16 s (400 k-points, 5 steps) to 56 s (972 k-points, 11 steps) on 16 vCPUs (Intel Xeon), summing to 3.0 min.", "r²SCAN relaxation (6 atoms, 144 k-points, 7 steps): 28 s on 4 vCPUs (Intel Xeon).", "r²SCAN single point with band energies (6 atoms, 540 k-points, bands at 614 k-points): 16 s on 16 vCPUs (Intel Xeon).", "r²SCAN single point with density of states (6 atoms, 200 k-points, 1,600-point k-mesh for the density of states): 5 s on 16 vCPUs (AMD EPYC).", "r²SCAN+SOC single point with density of states (6 atoms, 200 k-points, 1,600-point k-mesh for the density of states): 17 s on 16 vCPUs (AMD EPYC).", "Together these used 75 vCPU-minutes."]}}